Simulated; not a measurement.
{"formula": "C8H24Ge2InP", "space_group": "P-1", "property": "refractive index and optical absorption", "method": {"name": "r²SCAN+rVV10 by independent particles, moved to HSE06's gap, without excitons, local fields, phonons or spin–orbit coupling", "program": "dft", "known_error": "In our tests on three crystals of molecules or rare-gas atoms the refractive index was 6 to 9% too high, partly because their relaxed cells are denser than the measured ones."}, "notes": ["The onsets rest on HSE06's gap, which is too narrow in such crystals, and leave out excitons, which lower a real edge and so take back much of that error, or reverse it. In our two tests, that gap lay 0.3 and 0.4 eV above the measured edge of absorption.", "The remaining notes are on the crystal's structure and ground state.", "In a crystal of molecules, the gap in r²SCAN+rVV10 was typically 35 to 45% narrower than by G₀W₀ in our tests."], "caution": "The crystal's structure or ground state is in some doubt; see the notes after the results.", "structure": {"cell": {"a": 9.174, "b": 9.275, "c": 9.533, "alpha": 77.72, "beta": 83.12, "gamma": 66}, "sites": [["In", "2i", 0.0472, 0.1594, 0.0676], ["Ge", "2i", 0.19, 0.1186, 0.6503], ["Ge", "2i", 0.2471, 0.6883, 0.2541], ["C", "2i", 0.118, 0.157, 0.4555], ["C", "2i", 0.1322, 0.6187, 0.8746], ["C", "2i", 0.2538, 0.2901, 0.6697], ["C", "2i", 0.2209, 0.4847, 0.2965], ["C", "2i", 0.2977, 0.1179, 0.0771], ["C", "2i", 0.315, 0.7254, 0.425], ["C", "2i", 0.3728, 0.9142, 0.6909], ["C", "2i", 0.4087, 0.6842, 0.1006], ["P", "2i", 0.0079, 0.8918, 0.1781], ["H", "2i", 0.0211, 0.2749, 0.4314], ["H", "2i", 0.0771, 0.066, 0.4414], ["H", "2i", 0.1541, 0.4066, 0.6514], ["H", "2i", 0.2005, 0.6405, 0.7764], ["H", "2i", 0.0705, 0.5457, 0.8566], ["H", "2i", 0.1429, 0.4801, 0.3915], ["H", "2i", 0.2168, 0.155, 0.3785], ["H", "2i", 0.1691, 0.4692, 0.2065], ["H", "2i", 0.225, 0.735, 0.5121], ["H", "2i", 0.2155, 0.5501, 0.9602], ["H", "2i", 0.2959, 0.27, 0.7772], ["H", "2i", 0.3076, 0.2315, 0.076], ["H", "2i", 0.3491, 0.0353, 0.1752], ["H", "2i", 0.3499, 0.2928, 0.5911], ["H", "2i", 0.336, 0.8359, 0.4002], ["H", "2i", 0.3404, 0.8139, 0.689], ["H", "2i", 0.3368, 0.3853, 0.3166], ["H", "2i", 0.3673, 0.067, -0.0144], ["H", "2i", 0.373, 0.6705, 0.0008], ["H", "2i", 0.4176, 0.8995, 0.7961], ["H", "2i", 0.4297, 0.7943, 0.0818], ["H", "2i", 0.4262, 0.6259, 0.4607], ["H", "2i", 0.4684, 0.9121, 0.6099], ["H", "2i", 0.4799, 0.4169, 0.8669]], "relaxed_in": "r²SCAN+rVV10", "starting_structure": "a calculated one from the Materials Project"}, "values": {"refractive_index_at_long_wavelengths": 1.75, "electronic_permittivity": 3.07, "refractive_index_at_589_nm": 1.79, "refractive_index_at_589_nm_by_polarisation": {"at 37° from b": 1.78, "at 52° from a": 1.79, "at 48° from a": 1.8}, "birefringence_at_long_wavelengths": 0.019, "birefringence_at_589_nm": 0.021, "abbe_number": 29, "onset_of_direct_absorption_at_1_per_μm_eV": 4.92, "onset_above_band_gap_eV": 0.08, "onset_of_direct_absorption_at_10_per_μm_eV": 5.45, "direct_absorption_at_589_nm_per_μm": 0, "efficiency_of_an_ideal_solar_cell_0.5_μm_thick_by_direct_absorption_percent": 0.0}, "ground_state": {"method": "r²SCAN+rVV10", "program": "dft", "energy_above_hull_meV_per_atom": 91, "magnetic_order": "none"}, "notes_on_the_results": {"notes": ["Every transition is moved up by 0.76 eV, which makes the least direct gap 4.87 eV, as in HSE06. The band gap in HSE06 is 4.85 eV, and without phonons nothing is absorbed between the two.", "The transition across r²SCAN+rVV10's least direct gap, at Γ, is allowed: its Kane energy 2|p|²/m is 1.35 eV, as a mean over polarisations.", "Some polarisation reaches 1 per μm at 4.87 eV, and at 5.34 eV all of them do, a spread of 0.46 eV. The first polarisation lies at 35° from b and the last at 38° from c, 89° apart.", "Up to 12 eV, the mean ε₂, smoothed by 0.1 eV, has peaks of 3.4 at 5.9 eV, 3.6 at 6.6 eV and 3.7 at 7.7 eV.", "The remaining notes are on the crystal's structure and ground state.", "The crystal's relaxation moved far from the starting structure."]}, "run_times": {"this_property": ["HSE06 single point with band energies (72 atoms, 8 k-points, bands at 4 k-points): 60 s on 32 vCPUs (Intel Xeon).", "r²SCAN+rVV10 single point with independent-particle optics (72 atoms, 3×3×3 k-mesh, 277 bands, k·p interpolation between the k-points): 39 s on 16 vCPUs (AMD EPYC).", "r²SCAN+rVV10 single point with independent-particle optics (72 atoms, 3×3×3 k-mesh, 1 k-point for the optics, 109 empty bands): 40 s on 16 vCPUs (AMD EPYC).", "Together these used 53 vCPU-minutes."]}}